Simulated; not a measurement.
{"material": "amorphous Sb₁₅Te₅₆S₂₀Se₉", "nominal_atomic_percent": {"S": 20.0, "Sb": 15.0, "Se": 9.0, "Te": 56.0}, "how_its_cells_were_made": "A learned potential (a NEP) cooled 6 melts of about 100 atoms (starting temperature 1200 K) at 0.7 K/ps, under 0.3 GPa, and another, PET-MAD, annealed them. VASP, in r²SCAN+rVV10 without spin, then relaxed each glass's atoms and volume at 0 K. The melts were cooled under a load, which was chosen to bring six trial glasses near their measured densities. So fast a quench leaves more disorder than a real glass has, and the composition may really crystallise or unmix.", "cell": "Number 4 of 6. One cell's values scatter about the glass's.", "atoms_in_the_cell": {"S": 20, "Sb": 16, "Se": 9, "Te": 57}, "structure": {"method": "A learned potential's quench, last relaxed in r²SCAN+rVV10 by our DFT code.", "cubic_cell_side_angstrom": 14.901, "positions_angstrom": {"S": [[4.44, 10.73, 12.37], [0.94, 6.38, 14.45], [12.06, 2.73, 5.74], [5.54, 11.28, 9.18], [3.19, 6.22, 11.69], [7.92, 1.96, 14.59], [1.29, 5.36, 8.78], [0.74, 12.1, 5.67], [9.62, 0.19, 6.72], [6.06, 3.16, 2.78], [4.35, 13.65, 5.41], [5.61, 0.22, 12.85], [10.92, 11.91, 2.34], [13.29, 3.53, 13.92], [6.45, 1.4, 5.48], [11.25, 8.56, 0.7], [6.16, 4.2, 12.58], [14.02, 11.15, 0.48], [0.61, 3.33, 1.85], [13.33, 14.49, 1.37]], "Sb": [[12.78, 1.11, 3.93], [5.53, 2.37, 14.15], [7.45, 14.15, 5.94], [9.64, 2.43, 5.74], [13.32, 12.13, 2.81], [2.32, 4.91, 1.02], [2.94, 12.17, 6.91], [8.47, 3.44, 12.64], [4.37, 9.39, 10.3], [4.3, 0.8, 6.73], [0.99, 5.24, 12.27], [0.2, 2.0, 14.68], [10.5, 9.54, 2.89], [13.69, 8.67, 1.19], [14.67, 14.08, 6.82], [3.66, 5.28, 9.46]], "Se": [[8.1, 9.76, 1.61], [6.94, 6.7, 9.25], [13.41, 9.37, 3.64], [13.1, 11.49, 8.86], [5.49, 14.53, 1.84], [2.2, 3.04, 13.36], [2.15, 14.15, 8.39], [3.75, 2.76, 10.08], [12.38, 13.78, 5.15]], "Te": [[10.91, 8.17, 8.08], [8.16, 12.95, 14.0], [3.83, 3.06, 3.6], [11.69, 10.64, 6.91], [6.24, 5.27, 1.53], [7.85, 8.43, 10.96], [13.66, 0.25, 11.91], [12.52, 11.6, 13.26], [2.99, 0.54, 1.14], [13.86, 2.28, 8.35], [11.2, 0.18, 0.54], [1.24, 3.5, 7.12], [6.54, 11.86, 11.42], [0.66, 1.59, 10.47], [11.18, 11.06, 10.72], [8.09, 13.74, 3.07], [3.04, 8.15, 7.17], [7.92, 6.86, 4.98], [12.11, 7.11, 12.53], [12.44, 5.89, 2.42], [1.66, 13.8, 2.93], [0.71, 1.15, 4.94], [9.61, 5.48, 9.86], [9.52, 5.72, 14.08], [4.4, 9.06, 0.01], [6.67, 4.85, 6.48], [11.55, 1.36, 10.36], [2.78, 10.18, 3.82], [5.18, 9.61, 6.21], [5.95, 14.81, 8.95], [14.47, 7.98, 11.14], [9.54, 14.63, 11.95], [4.13, 5.22, 5.48], [6.85, 11.01, 3.44], [7.44, 7.46, 13.53], [6.31, 2.57, 9.48], [4.32, 8.07, 2.61], [7.7, 8.81, 7.49], [8.72, 10.87, 5.64], [1.83, 9.88, 9.03], [13.81, 6.54, 6.42], [12.22, 4.86, 10.93], [9.42, 2.94, 8.67], [11.05, 6.63, 5.79], [3.63, 14.5, 11.65], [8.74, 5.63, 2.54], [1.17, 9.34, 12.92], [9.79, 1.33, 2.78], [1.8, 13.58, 13.63], [9.78, 10.74, 13.58], [2.53, 11.5, 1.35], [5.24, 12.13, 0.72], [14.37, 4.9, 4.26], [0.62, 11.81, 11.69], [11.87, 3.4, 0.98], [1.68, 6.58, 3.27], [9.17, 12.92, 9.86]]}}, "density": {"method": "The volume that VASP's r²SCAN+rVV10 gave after the learned potential's quench.", "known_error": "It was about 4% under the measured density in 32 chalcogenide glasses and films.", "g_per_cm3": 5.31}, "thermal_conductivity": {"method": "Calculated by the harmonic theory of Allen and Feldman, in r²SCAN+rVV10 without spin, by our plane-wave PAW DFT code. That relaxed the cell's atoms again at its volume, to 0.003 eV/Å, and found its force constants by perturbation theory, at 300 eV and Γ. They were interpolated to 4×4×4 wavevectors. The long-ranged forces of the Born charges are left out in this cell, where the filled and empty levels at that k-point, which may be a defect's, lie within 0.5 eV, and the levels there are smeared by 0.05 eV. A mode's diffusivity sums its couplings to the others by the heat flux, and we gave that sum's delta function a Gaussian's standard deviation of 0.3 meV, which is four spacings of the lower half of the modes. The modes have Bose–Einstein statistics, and the structure is frozen at every temperature. Anharmonicity, the long free paths of sound waves, any electrons' heat and a film's interfaces are left out.", "known_error": "It usually reads low, and it failed its check on changes. For about 35 chalcogenide glasses and films at room temperature, it gave a median of about 0.75 of the measured value, and 0.6 to 1.15 for eight in ten. Most bulk selenides read about 0.7, as did Ge₂Sb₂Te₅, the best-measured film, while one laboratory's films and two Te-rich glasses mostly read high. It followed the changes among bulk Ge–Ga–Se glasses, but among like tellurides it did worse than assuming none. Other temperatures are unchecked, and many such glasses soften or crystallise below 600 K.", "at_300_k_w_per_m_k": 0.145, "along_x_y_and_z_at_300_k_w_per_m_k": [0.156, 0.142, 0.138], "by_temperature_w_per_m_k": {"100 K": 0.137, "150 K": 0.142, "200 K": 0.144, "250 K": 0.145, "300 K": 0.145, "400 K": 0.146, "500 K": 0.146, "600 K": 0.146}}, "run_times": ["r²SCAN+rVV10 relaxation, perturbation theory and Allen–Feldman sums in our DFT code (102 atoms): 2,762 s on 16 vCPUs (AMD EPYC)."]}